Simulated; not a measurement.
{"material": "amorphous Si₉₂H₈ at 2.207 g/cm³", "nominal_atomic_percent": {"H": 8.0, "Si": 92.0}, "how_its_cells_were_made": "Learned potentials (NEPs) cooled 6 melts of about 105 atoms (starting temperature 2200 to 2500 K) at 5.3 to 340 K/ps, at the stated density. Of several coolings of each, the amorphous one of lowest energy was annealed by the learned potential PET-MAD. The amorphous ones were 5 from NEP89 and 1 from the NEP fitted to PBEsol. VASP, in r²SCAN+rVV10 without spin, then relaxed each glass's atoms at 0 K. Springs hindered gas molecules from forming while it was hot. The density is an input. So fast a quench leaves far more dangling bonds than a real film has, and the composition may really crystallise or unmix.", "cell": "Number 6 of 6. One cell's values scatter about the glass's.", "atoms_in_the_cell": {"H": 8, "Si": 96}, "structure": {"method": "A learned potential's quench, last relaxed in r²SCAN+rVV10 by our DFT code.", "cubic_cell_side_angstrom": 12.672, "positions_angstrom": {"H": [[7.62, 6.99, 8.24], [3.32, 9.95, 0.76], [1.42, 8.83, 11.9], [2.04, 0.28, 0.81], [2.29, 8.97, 8.16], [6.69, 10.87, 3.31], [1.02, 10.81, 9.02], [2.2, 10.46, 10.61]], "Si": [[8.97, 1.66, 5.26], [10.59, 4.85, 6.27], [3.09, 3.87, 9.39], [2.83, 6.36, 2.77], [12.02, 4.27, 12.35], [9.3, 10.42, 4.18], [2.16, 1.78, 0.63], [1.79, 3.78, 5.81], [10.18, 9.01, 8.53], [11.0, 8.23, 12.42], [5.0, 1.36, 4.63], [6.51, 2.06, 8.03], [4.65, 3.15, 3.18], [1.42, 2.22, 9.79], [8.59, 3.96, 5.59], [8.23, 2.87, 2.17], [5.75, 5.1, 3.68], [6.91, 4.26, 7.24], [3.05, 5.43, 11.11], [9.13, 0.3, 12.36], [12.25, 2.03, 8.38], [11.62, 10.37, 4.57], [8.01, 4.81, 3.43], [4.51, 2.13, 0.93], [3.78, 7.6, 10.64], [7.36, 8.67, 11.22], [0.71, 5.79, 11.12], [0.57, 7.69, 12.37], [11.84, 6.26, 3.06], [4.51, 11.53, 6.87], [3.19, 0.67, 9.78], [3.85, 12.47, 3.36], [12.06, 4.12, 2.04], [12.23, 3.13, 6.21], [7.06, 10.25, 9.5], [10.25, 7.03, 1.53], [9.5, 11.54, 1.85], [12.22, 11.04, 11.49], [1.98, 9.56, 4.5], [0.22, 6.02, 8.72], [4.04, 10.63, 4.76], [5.72, 5.86, 5.98], [11.57, 12.52, 8.0], [1.78, 0.81, 3.93], [0.87, 11.41, 7.66], [9.55, 8.03, 10.62], [6.27, 0.3, 6.37], [4.88, 2.32, 9.73], [11.2, 1.76, 4.64], [2.74, 0.16, 7.53], [5.14, 5.24, 12.3], [1.24, 2.7, 2.55], [0.44, 9.65, 6.25], [8.99, 8.06, 4.62], [3.62, 8.35, 8.47], [4.85, 10.31, 8.81], [9.32, 5.76, 10.21], [2.86, 1.72, 5.83], [8.27, 7.03, 2.66], [6.56, 9.78, 0.5], [9.84, 3.88, 11.51], [7.3, 5.77, 9.06], [7.48, 1.07, 3.5], [6.24, 8.13, 2.14], [3.34, 7.66, 4.63], [10.66, 11.09, 9.67], [0.39, 2.25, 11.84], [11.28, 0.42, 1.95], [3.69, 6.76, 6.75], [5.85, 3.01, 11.88], [0.88, 7.41, 2.0], [10.33, 2.85, 9.44], [2.21, 5.16, 7.63], [8.12, 11.35, 6.09], [0.25, 9.56, 2.76], [8.03, 9.44, 7.51], [4.4, 10.67, 0.01], [2.58, 4.2, 3.63], [9.49, 0.26, 7.03], [3.53, 11.14, 10.56], [4.94, 12.54, 1.33], [7.02, 11.73, 2.12], [12.0, 7.88, 7.32], [10.73, 5.0, 8.54], [11.56, 0.45, 12.28], [4.93, 6.25, 1.78], [8.58, 1.34, 8.88], [8.14, 2.52, 12.53], [5.43, 8.78, 4.29], [11.35, 10.25, 0.93], [8.54, 12.04, 10.24], [10.51, 2.54, 2.55], [11.01, 6.91, 5.29], [5.95, 6.81, 10.73], [12.36, 12.5, 3.95], [7.0, 7.94, 5.91]]}}, "density": {"method": "It's an input.", "g_per_cm3": 2.21}, "pressure": {"method": "The static pressure at that density, in r²SCAN+rVV10 by our DFT code.", "known_error": "It was within 1.5 GPa of VASP's in 19 films. It depends on the quench, and isn't a prediction of a deposited film's stress.", "gpa": 0.1}, "thermal_conductivity": {"method": "Calculated by the harmonic theory of Allen and Feldman, in r²SCAN+rVV10 without spin, by our plane-wave PAW DFT code. That relaxed the cell's atoms again at its volume, to 0.003 eV/Å, and found its force constants by perturbation theory, at 500 eV and the k-point (¼, ¼, ¼). They were interpolated to 4×4×4 wavevectors. The long-ranged forces of the Born charges are left out in this cell, where the filled and empty levels at that k-point, which may be a defect's, lie within 0.5 eV, and the levels there are smeared by 0.05 eV. A mode's diffusivity sums its couplings to the others by the heat flux, and we gave that sum's delta function a Gaussian's standard deviation of 1.1 meV, which is four spacings of the lower half of the modes. The modes have Bose–Einstein statistics, and the structure is frozen at every temperature. Anharmonicity, the long free paths of sound waves, any electrons' heat and a film's interfaces are left out.", "known_error": "It failed its check, and can read far too low. For 17 films of silicon nitride, silicon and carbon at room temperature, it gave a median 0.7 of the measured value, and 0.4 to 1.0 for eight in ten. It told them apart no better than one constant does. Hydrogenated silicon came out at a third of the measured value, and a bulk diamond-like carbon at under a tenth. Three carbon films read 0.8 to 1.5 at room temperature, and 0.4 to 0.9 at 100 K.", "cautions": ["Some of these results are doubtful; see the notes after them."], "at_300_k_w_per_m_k": 0.713, "along_x_y_and_z_at_300_k_w_per_m_k": [0.713, 0.696, 0.729], "by_temperature_w_per_m_k": {"100 K": 0.435, "150 K": 0.567, "200 K": 0.642, "250 K": 0.685, "300 K": 0.713, "400 K": 0.743, "500 K": 0.758, "600 K": 0.766}, "notes_on_the_results": {"cautions": ["In this cell, halving or doubling the Gaussian changes the value at 300 K by 11%.", "In this cell, halving or doubling the Gaussian changes the value at 100 K by 17%."]}}, "run_times": ["r²SCAN+rVV10 relaxation, perturbation theory and Allen–Feldman sums in our DFT code (104 atoms): 1,396 s on 16 vCPUs (AMD EPYC)."]}